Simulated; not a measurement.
{"formula": "Rb4PbMg3F12", "space_group": "Im-3m", "property": "refractive index and optical absorption", "method": {"name": "r²SCAN with spin–orbit coupling, by independent particles, with the shift that would give HSE06's gap without the coupling, and without excitons, local fields or phonons", "program": "dft", "known_error": "In our tests it missed 15 measured gaps of compounds of Tl, Pb or Bi by 0.4 eV on average, mostly too low, and eight refractive indices were 4% too high."}, "notes": ["Each transition is smeared by 0.1 eV, which limits how well an onset is placed.", "In our tests on five halides of Tl or Pb, HSE06's gap with the coupling was 0.4 to 1.0 eV narrower than the measured one.", "The remaining notes are on the crystal's structure and ground state.", "Without spin–orbit coupling, the gap in r²SCAN of a halide of Tl or Pb is typically about 10% too narrow.", "With spin–orbit coupling a gap in r²SCAN is usually too narrow, so it needn't be nearer the real one than the gap without."], "values": {"refractive_index_at_long_wavelengths": 1.52, "electronic_permittivity": 2.3, "refractive_index_at_589_nm": 1.53, "abbe_number": 60, "onset_of_direct_absorption_at_1_per_μm_eV": 6.1, "onset_above_band_gap_eV": 0.0, "onset_of_direct_absorption_at_10_per_μm_eV": 6.13, "direct_absorption_at_589_nm_per_μm": 0, "efficiency_of_an_ideal_solar_cell_0.5_μm_thick_by_direct_absorption_percent": 0.0}, "structure": {"cell": {"a": 8.498}, "sites": [["Rb", "8c", 0.25, 0.25, 0.25], ["Pb", "2a", 0, 0, 0], ["Mg", "6b", 0, 0.5, 0.5], ["F", "12d", 0.25, 0, 0.5], ["F", "12e", 0.2768, 0, 0]], "relaxed_in": "r²SCAN", "starting_structure": "a calculated one from the Alexandria database"}, "ground_state": {"method": "r²SCAN", "program": "dft", "energy_above_hull_meV_per_atom": 39, "magnetic_order": "none"}, "notes_on_the_results": {"notes": ["Every transition is moved up by 0.84 eV, which without the coupling would make the least direct gap 7.06 eV, as in HSE06. The coupling narrows r²SCAN's least direct gap by 0.96 eV, to 5.26 eV, which the shift makes 6.10 eV. It narrows r²SCAN's band gap by 0.94 eV, and the same change turns the 7.04 eV in HSE06 into 6.09 eV. The calculated cell is nearly 4 copies of a smaller one, whose bands it folds together, so the least direct gap here may be an indirect gap of that smaller cell.", "Up to 13 eV, the mean ε₂, smoothed by 0.1 eV, has peaks of 1.8 at 6.3 eV, 1.7 at 7.6 eV, 1.1 at 9.3 eV and 1.5 at 12.1 eV.", "Without the coupling, by the same functional and shift, absorption would reach 1 per μm at 7.06 eV, which is 0.02 eV above its band gap of 7.04 eV; the index at 589 nm would be 1.52; the Abbe number would be 66.2; a film's efficiency would be 0.0%."]}, "run_times": {"this_property": ["HSE06 single point with band energies (20 atoms, 3×3×3 k-mesh, bands at 4 k-points): 34 s on 16 vCPUs (Intel Xeon).", "r²SCAN+SOC single point with band energies (20 atoms, 3×3×3 k-mesh, with a search for the band edges over many further k-points): 13 s on 16 vCPUs (Intel Xeon).", "r²SCAN+SOC single point with independent-particle optics (20 atoms, 4×4×4 k-mesh, 24×24×24 k-mesh for the optics, 302 bands): 24 min on 16 vCPUs (Intel Xeon).", "r²SCAN single point with independent-particle optics (20 atoms, 4×4×4 k-mesh, 24×24×24 k-mesh for the optics, 151 bands): 78 s on 16 vCPUs (Intel Xeon).", "r²SCAN single point with independent-particle optics (20 atoms, 4×4×4 k-mesh, 151 bands, k·p interpolation between the k-points): 39 s on 4 vCPUs (Intel Xeon).", "Together these used 6.9 vCPU-hours."]}}